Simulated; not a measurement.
{"formula": "SbAs3Se6", "space_group": "P2_1/m", "property": "large polarons", "method": {"name": "r²SCAN+rVV10, by Fröhlich's model and Feynman's solution of it, from the band masses, the Born charges and the vibrations at Γ, with the response to a field in r²SCAN", "program": "dft", "known_error": "In our tests on six simple semiconductors and halides, the electrons' coupling lay within 20% of the value that follows from measurements in five (listed by Devreese, arXiv:cond-mat/0004497) and was half of it in CuCl (whose measured phonon we took from memory), and holes, edges of d or f bands and compounds of Pb, Bi or Po weren't tested."}, "notes": ["Spin–orbit coupling is left out. Where an edge is made of the levels of Sb or As or Se, other than s levels, it can change that carrier's mass severalfold, and the other values change with the mass.", "Masses are in electron masses, at the polar phonons' energy from each band edge, and α is the Fröhlich coupling. The model leaves out short-range forces, which can trap a carrier whatever its α.", "Here k is in the reciprocal vectors of the cell that is given.", "The remaining notes are on the crystal's structure and ground state.", "Without spin–orbit coupling, a narrow gap in r²SCAN+rVV10 of a compound of Sb, Te, Hg or Tl can be too wide as well as too narrow."], "caution": "Some of these results are doubtful; see the notes after them.", "values": {"electron_frohlich_coupling": 0.797, "electron_polaron_binding_meV": 13, "electron_polaron_mass_m_e": 0.29, "hole_frohlich_coupling": 1.17, "hole_polaron_binding_meV": 20, "hole_polaron_mass_m_e": 0.7, "mean_longitudinal_polar_phonon_meV": 17}, "structure": {"cell": {"a": 11.642, "b": 3.809, "c": 12.126, "beta": 107.32}, "sites": [["Sb", "2e", 0.1679, 0.25, 0.4781], ["As", "2e", 0.3645, 0.25, 0.947], ["As", "2e", 0.5882, 0.25, 0.6299], ["As", "2e", 0.9143, 0.25, 0.1488], ["Se", "2e", 0.14, 0.25, 0.9928], ["Se", "2e", 0.2532, 0.25, 0.2959], ["Se", "2e", 0.5602, 0.25, 0.8944], ["Se", "2e", 0.6041, 0.25, 0.437], ["Se", "2e", 0.7385, 0.25, 0.2149], ["Se", "2e", 0.984, 0.25, 0.6312]], "relaxed_in": "r²SCAN+rVV10", "starting_structure": "a calculated one from the Alexandria database"}, "ground_state": {"method": "r²SCAN+rVV10", "program": "dft", "energy_above_hull_meV_per_atom": 27, "magnetic_order": "none"}, "notes_on_the_results": {"notes": ["ε∞ is 15.58 and ε₀ is 70.3, and 1/ε∞ − 1/ε₀, as a mean over directions, is 0.0489. The longitudinal polar modes that screen most lie between 10 and 27 meV.", "Electrons, at a point near k = (0.01, 0, −0.32): the conductivity mass is 0.25, and α uses ⟨√m⟩² = 0.29. Summed over the polar modes, α is 0.80, and with a mean phonon of 17 meV the length √(ħ/2mω) is 27.9 Å. The polaron is bound by 13.4 meV, and its mass is 0.29. With the band's anisotropy, the coupling is taken to add to the polaron's mass as α = 0.91 would in a round band. By direction and band, the masses run from about 0.13 to 0.85 or more, so one mass stands for them only roughly.", "Holes, at a point near k = (0.5, 0.15, −0.5): the conductivity mass is 0.54, and α uses ⟨√m⟩² = 0.65. Summed over the polar modes, α is 1.17, and with a mean phonon of 17 meV the length √(ħ/2mω) is 18.8 Å. The polaron is bound by 19.7 meV, and its mass is 0.70. With the band's anisotropy, the coupling is taken to add to the polaron's mass as α = 1.46 would in a round band. By direction and band, the masses run from about 0.31 to 3.4 or more, so one mass stands for them only roughly. Another valley at the zone-boundary point k = (0, 0, 0.5), 0.14 eV further from the gap, is left out.", "With so narrow a calculated gap, ε∞ and a light band's mass can be far off, and the polarons' values with them."]}, "run_times": {"this_property": ["r²SCAN+rVV10 finite-difference Γ-point phonons with their ground state (20 atoms, 72 k-points): 23 s on one H100 GPU.", "r²SCAN+rVV10 finite-difference Γ-point phonons with their ground state (20 atoms, 320 k-points): 29 min on 16 vCPUs (AMD EPYC).", "r²SCAN DFPT permittivity and Born charges with their ground state (20 atoms, 72 k-points, further k-points of its own for the field's response): 14 s on one H100 GPU.", "r²SCAN+rVV10 single point with band energies, 2 runs (20 atoms, 48 k-points): 12 s (bands at 1 k-point) and 40 s (bands at 197 k-points) on 16 vCPUs (AMD EPYC).", "r²SCAN+rVV10 single point with band energies (20 atoms, 48 k-points, bands at 197 k-points): 4 s on one H100 GPU.", "r²SCAN+rVV10 single point with band energies, 4 runs (20 atoms, 48 k-points): from 20 s (bands at 5 k-points) to 51 s (bands at 6 k-points) on 4 vCPUs, summing to 2.0 min.", "Together these used 8.2 vCPU-hours and 41 s of an H100."]}}